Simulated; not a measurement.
{"film": "amorphous Ga–Zn oxide (Ga:Zn = 1:5)", "defect": "an oxygen vacancy", "method": "Plane-wave PAW DFT in VASP 6.6.1, with the potentials In_d, Ga_d_GW, Zn, O and H, at 450 eV, in a periodic amorphous cell of about 72 metal atoms, made self-consistent at the one k-point (¼, ¼, ¼). Each run begins with a rough one in PBEsol, which in a charged cell gives a BRMIX warning, as it starts from neutral atoms. Every run is a single point at a structure that r²SCAN relaxed in our DFT code, in a cell that a learned potential had quenched. A defect's structure is a minimum from a search about one site. It needn't be the lowest there, nor its charge the stable one. The cell has one defect for about 100 O, and a uniform background cancels any charge. Its O are matched to the perfect film's by the least movement, which also names any vacant site, and a distance from the defect is from the nearest of that site and its H. r²SCAN and LAK are meta-GGAs, and HSE06 is a screened hybrid. A hyperfine coupling, as ESR or ENDOR sees it, is between the cell's one unpaired electron and a nucleus, with the atoms at rest, scalar relativity and no spin–orbit coupling. It has an isotropic (Fermi contact) part and a dipolar one, and its principal values include both. The core's polarisation is included for O, and left out for the metals. The nuclear g-factors are 5.586 for ¹H, −0.758 for ¹⁷O, 1.231 for ¹¹⁵In, 1.344 for ⁶⁹Ga and 0.350 for ⁶⁷Zn, from PySCF's table. An atom's spin is that within its own sphere, so the atoms' spins add up to less than one, and H's small sphere holds only about 37% of a neutral H atom's. The spread is the share of the atoms over which the spin lies, by the participation ratio of their spins' sizes. The pattern's standard deviation is that in field of all the ESR lines together, resolved splittings included, from the couplings of all the cell's In, Ga and H, taken as those isotopes, over all directions, at a g of 2 and in a much greater field. It isn't one line's width, and where one nucleus gives most of it, ESR may see separate lines. In, Ga and Zn count as bonded to O within 2.65, 2.35 and 2.5 Å, and to H within 2.45, 2.2 and 2.25, and H to O within 1.3.", "film's_making": "The film is modelled by 7 cubic, periodic and stoichiometric cells of 150 atoms, with no surface and no hydrogen of their own. A learned potential cooled each from a melt, at 30 K/ps from 1,900 to 700 K, at no pressure. Most compositions were cooled more slowly, but those like this one then tend to crystallise. 1 more of this film's cells was dropped for beginning to crystallise. r²SCAN relaxed the cells to zero pressure, though a cube keeps a shear stress of about 1 GPa, and aged them: it put a vacancy (neutral, and +2) or a proton at each O, or a hydride beside each metal atom, relaxed, undid that and relaxed again, and kept any form that was over 0.04 eV lower with no O–O or metal–metal bond. A wider search can still find lower ones. A sputtered or ALD film isn't made so, and its structure may differ.", "known_errors": "Such a form is almost never the stable one, and many sites have none. Of about 2,100, 99% lay over the mean of the two neighbouring charges in HSE06, and a neutral H atom by 1.7 to 3.2 eV. In eight small radicals in r²SCAN, each element's largest principal values were on average within 3% of those of PySCF with all electrons. In another, whose spin lies in a p orbital of O, r²SCAN's isotropic part there was 50% too large, and HSE06's 4%. At a Zn with spin in its d shell, the core's term that is left out can exceed the isotropic coupling. In six defects' cells in r²SCAN, four k-points moved the largest isotropic coupling by at most 3%, though in three the gap closed, so a larger cell, which wasn't tried, might not hold the electron so. LAK's and HSE06's values are at r²SCAN's structure, and would differ at their own. No second code has repeated a film.", "lab_check": "Against the largest principal values at ten nuclei, of interstitial Zn in ZnSe, H in CaF₂, muonium in MgO and the radicals ZnH, GaO and InO, HSE06's median miss was 5%, with eight within 30%, which passes our bars of 15% and three quarters. r²SCAN's was 5%, and LAK's 6%. But the only Ga and In among them, in GaO and InO, were 46 and 68% too small in HSE06, 30 and 44% in r²SCAN, and 10 and 12% in LAK. We found no measured coupling of a vacancy, or in a film.", "series": "Hyperfine couplings: oxygen vacancies in amorphous Ga–Zn oxide (Ga:Zn = 1:5)", "cell": {"name": "cell 1, site 130", "atoms_with_no_defect": "Ga12 Zn60 O78", "side_Å": 12.43, "film's_density_g/cm³": 5.27}, "charge": "+1", "metals_about_the_vacant_site_in_the_perfect_film": "GaZn3", "atoms_within_4_Å_of_the_defect_or_described_below,_by_their_numbers_in_this_cell,_xyz_in_Å": "the vacant site: 0.00 0.00 0.00; Zn 41: 0.44 1.30 0.01; Zn 31: 1.32 -0.79 -1.36; Zn 17: -0.34 -1.41 1.71; Ga 7: -2.25 0.53 -0.06; O 123: -1.33 2.06 0.31; O 87: -2.04 -0.80 1.19; O 101: -2.22 -0.31 -1.72; O 136: 1.90 1.69 1.23; O 72: 0.79 -2.59 -1.36; O 91: 1.34 2.64 -1.13; O 135: 0.86 -0.65 3.01; O 137: 0.72 -0.31 -3.14; Zn 63: -1.10 0.24 -3.18; Zn 70: 1.34 1.26 3.00; O 116: 3.26 -1.02 -0.88; O 78: -0.37 -3.32 1.33; Ga 9: -0.12 -3.83 -0.43; Zn 71: 3.69 0.84 -1.00; Ga 4: 2.44 3.15 0.30; O 98: -0.41 2.19 3.32; Ga 6: 1.61 -1.04 -4.57", "electrons": "one more than O²⁻, OH⁻, H⁻ and H₂ need", "spin's_spread": {"r²SCAN": 0.065, "LAK": 0.064, "HSE06": 0.054}, "atom_with_the_most_spin_in_its_sphere": {"r²SCAN": "Zn 41", "LAK": "Zn 41", "HSE06": "Zn 41"}, "nuclei,_which_are_any_H_and_the_atoms_with_the_most_spin_or_contact_density": [{"nucleus": "⁶⁷Zn of atom 41", "neighbours": "O at 1.95, 1.95 and 1.98 Å; nearest metal Zn at 2.65 Å", "from_the_defect_Å": 1.37, "in_the_perfect_film": "O at 1.91, 1.91, 1.95 and 2.05 Å; nearest metal Ga at 2.68 Å", "moved_from_there_Å": 0.63, "spin_in_s,_p_and_d": {"r²SCAN": "0.067 0.068 0.004", "LAK": "0.072 0.073 0.000", "HSE06": "0.073 0.071 0.004"}, "isotropic_coupling_MHz": {"r²SCAN": 304, "LAK": 313, "HSE06": 320}, "principal_values_MHz": {"r²SCAN": [290, 294, 327], "LAK": [298, 302, 338], "HSE06": [306, 309, 345]}}, {"nucleus": "⁶⁷Zn of atom 31", "neighbours": "O at 1.87, 1.94 and 2.02 Å; nearest metal Zn at 2.65 Å", "from_the_defect_Å": 2.05, "in_the_perfect_film": "O at 1.89, 1.95, 1.97 and 2.03 Å; nearest metal Zn at 2.82 Å", "moved_from_there_Å": 0.17, "spin_in_s,_p_and_d": {"r²SCAN": "0.039 0.053 0.012", "LAK": "0.041 0.055 0.010", "HSE06": "0.044 0.056 0.010"}, "isotropic_coupling_MHz": {"r²SCAN": 173, "LAK": 171, "HSE06": 185}, "principal_values_MHz": {"r²SCAN": [161, 164, 194], "LAK": [158, 161, 193], "HSE06": [173, 176, 207]}}, {"nucleus": "¹⁷O of atom 136", "neighbours_(and_how_many_O_each_metal_has)": "Ga at 1.81 Å (4 O), Zn at 1.90 Å (4 O), Zn at 1.95 Å (3 O)", "from_the_defect_Å": 2.83, "in_the_perfect_film": "Ga at 1.78 Å (4 O), Zn at 1.90 Å (4 O), Zn at 1.91 Å (4 O)", "moved_from_there_Å": 0.87, "spin_in_s,_p_and_d": {"r²SCAN": "0.004 0.042 0.000", "LAK": "0.004 0.043 0.000", "HSE06": "0.005 0.039 0.000"}, "isotropic_coupling_MHz": {"r²SCAN": -37.8, "LAK": -38.9, "HSE06": -38.0}, "principal_values_MHz": {"r²SCAN": [-29.2, -29.3, -54.8], "LAK": [-30.8, -30.9, -55.1], "HSE06": [-29.8, -30.0, -54.3]}}, {"nucleus": "¹⁷O of atom 123", "neighbours_(and_how_many_O_each_metal_has)": "Ga at 1.82 Å (4 O), Zn at 1.95 Å (3 O), Zn at 1.99 Å (4 O)", "from_the_defect_Å": 2.47, "in_the_perfect_film": "Ga at 1.92 Å (5 O), Zn at 1.95 Å (4 O), Zn at 2.02 Å (4 O), Zn at 2.15 Å (5 O)", "moved_from_there_Å": 0.34, "spin_in_s,_p_and_d": {"r²SCAN": "0.003 0.036 0.000", "LAK": "0.003 0.038 0.000", "HSE06": "0.004 0.036 0.000"}, "isotropic_coupling_MHz": {"r²SCAN": -29.4, "LAK": -29.6, "HSE06": -29.2}, "principal_values_MHz": {"r²SCAN": [-21.9, -22.0, -44.2], "LAK": [-22.5, -22.5, -43.9], "HSE06": [-21.5, -21.9, -44.1]}}, {"nucleus": "⁶⁹Ga of atom 6", "neighbours": "O at 1.81, 1.83, 1.88 and 1.92 Å; nearest metal Zn at 3.16 Å", "from_the_defect_Å": 4.95, "in_the_perfect_film": "O at 1.81, 1.82, 1.88 and 1.91 Å; nearest metal Zn at 3.15 Å", "moved_from_there_Å": 0.06, "spin_in_s,_p_and_d": {"r²SCAN": "0.002 0.003 0.001", "LAK": "0.002 0.003 0.001", "HSE06": "0.002 0.003 0.001"}, "isotropic_coupling_MHz": {"r²SCAN": 45.6, "LAK": 42.9, "HSE06": 41.5}, "principal_values_MHz": {"r²SCAN": [43.1, 43.2, 50.4], "LAK": [40.3, 40.4, 47.9], "HSE06": [39.1, 39.3, 46.0]}}, {"nucleus": "⁶⁹Ga of atom 7", "neighbours": "O at 1.82, 1.84, 1.86 and 1.88 Å; nearest metal Zn at 2.80 Å", "from_the_defect_Å": 2.32, "in_the_perfect_film": "O at 1.87, 1.88, 1.92, 1.99 and 2.08 Å; nearest metal Zn at 2.75 Å", "moved_from_there_Å": 0.24, "spin_in_s,_p_and_d": {"r²SCAN": "-0.002 -0.003 0.001", "LAK": "-0.003 -0.004 0.001", "HSE06": "-0.002 -0.002 0.001"}, "isotropic_coupling_MHz": {"r²SCAN": -36.8, "LAK": -44.6, "HSE06": -37.1}, "principal_values_MHz": {"r²SCAN": [-35.4, -37.4, -37.7], "LAK": [-43.0, -45.2, -45.5], "HSE06": [-35.2, -37.9, -38.1]}}], "ESR_pattern's_standard_deviation_mT": {"whole": {"r²SCAN": 2.9, "LAK": 2.9, "HSE06": 2.7}, "without_the_nucleus_that_adds_most": {"r²SCAN": 2.3, "LAK": 2.2, "HSE06": 2.2}}, "run_times": ["r²SCAN single point with spin, and hyperfine couplings, in VASP (149 atoms): 824 s on 16 vCPUs (Intel Xeon).", "LAK single point with spin, and hyperfine couplings, in VASP (149 atoms): 1,192 s on 16 vCPUs (Intel Xeon).", "HSE06 single point with spin, and hyperfine couplings, in VASP (149 atoms): 3,566 s on 32 vCPUs (AMD EPYC)."]}